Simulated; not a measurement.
{"formula": "Cd3Al2Si3O12", "space_group": "Ia-3d", "property": "spin–orbit splittings at the band edges", "method": {"name": "r²SCAN with spin–orbit coupling", "program": "dft", "known_error": "In our tests on 11 semiconductors with no atom heavier than tellurium, r²SCAN's split-off energies were typically 5% under the measured ones (in Carrier and Wei, arXiv:cond-mat/0403409), while its gaps are usually too narrow, and its spin splittings have had only one test against measurement (Sakano et al., arXiv:1205.3005)."}, "notes": ["The bands, and so the gap, were made self-consistent with spin–orbit coupling, with no atom moved.", "The crystal has an inversion, which with time reversal keeps every level twofold, so no band's spins are split.", "Coordinates of k are in the reciprocal axes of the conventional cell.", "The remaining notes are on the crystal's structure and ground state.", "The gap in r²SCAN is typically 20 to 30% too narrow, by our tests."], "structure": {"cell": {"a": 11.824}, "sites": [["Cd", "24c", 0.125, 0, 0.25], ["Al", "16a", 0, 0, 0], ["Si", "24d", 0.375, 0, 0.25], ["O", "96h", 0.0379, 0.0446, 0.651]], "relaxed_in": "r²SCAN", "starting_structure": "a calculated one from the Materials Project"}, "values": {"r²SCAN_gap_without_the_coupling_eV": 3.88, "r²SCAN_gap_with_the_coupling_eV": 3.88, "valence_top_at": "near k = (0.71, 0.29, 0.25)", "conduction_bottom_at": "Γ", "valence_spin_splitting_meV": 0, "valence_spin_splitting_coefficient_α_eV_Å": 0, "conduction_spin_splitting_meV": 0, "conduction_spin_splitting_coefficient_α_eV_Å": 0}, "ground_state": {"method": "r²SCAN", "program": "dft", "energy_above_hull_meV_per_atom": 0, "magnetic_order": "none"}, "notes_on_the_results": {"notes": ["Without the coupling, neither edge is a threefold level that lies clear of the other bands, so no split-off energy is given."]}, "run_times": {"this_property": ["r²SCAN+SOC single point with band energies (80 atoms, 3×3×3 k-mesh, with a search for the band edges over many further k-points): 1.9 min on 16 vCPUs (Intel Xeon)."]}}